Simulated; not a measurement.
{"title": "Cr dissolved in Ta₂C", "series": ["Cr in conducting carbides, between the sites", "Cr in conducting carbides, on a metal's site", "Guests in Ta₂C, between the sites", "Guests in Ta₂C, on the Ta site"], "method": "Plane-wave PAW DFT in our DFT code, in a neutral periodic cell of the ideal crystal, of fixed size, at 0 K, with no zero-point energy or spin–orbit coupling. The learned potential PET-OMat-S 1.0 proposed starting structures, and gives none of the values. r²SCAN relaxed them with quicker settings: a 2×2×2 k-mesh, a smearing of 0.2 eV, coarser grids, larger cores for a host's late metals, and plane waves that fade out around 390 eV. r²SCAN's energies are single points at those structures, on a 6×6×6 mesh (interpolated from a coarser one) with that cutoff at 510 eV and a search for lower electronic and magnetic states, and are extrapolated from a smearing of 0.1 eV to none. PBEsol, RPBE and optB86b-vdW gave single points on the coarse mesh, with spin only where r²SCAN has moments and with those structures stretched to each one's own lattice, and take r²SCAN's correction for the mesh. Tantalum has 13 valence electrons.", "definitions": "A solution energy is that of putting one guest atom in the crystal, and is positive where that costs energy. The guest comes from body-centred cubic Cr, begun antiferromagnetic, whose atoms' moments, in μB, are 2.5 in r²SCAN, 0.0 in PBEsol, 1.4 in RPBE and 0.8 in optB86b-vdW. A removed host atom goes to a reservoir at either of two limits. Each is where the host meets that pure element (body-centred cubic Ta; diamond) or, if that comes first, where the other element's vacancies cost nothing. Each method has its own limits, which are named as in r²SCAN. These are outer bounds, which ignore antisites, the host's other compounds and any that the guest would form. A relaxation volume is by how much the defect would swell the crystal at a fixed shape (which the bulk modulus also assumes), from the cell's pressure. The strain energy is roughly what that swelling would take off the solution energy, and hasn't been taken off. A route's highest saddle includes the making of any vacancy, and so is its activation energy in equilibrium, along its easiest direction. Routes and sites that aren't listed aren't compared, and may be lower.", "known_errors": "These solution energies haven't been checked against measurements. Interstitials' barriers in compounds haven't been checked against measurements. In compounds, activation energies were on average 51% off the measured ones, and 9 of 10 were too high. That misses our mark for the values. In tests, a final mesh 1.6 times as dense moved 9 solution energies by 0.03 eV on average (0.9% of their size, and 0.06 eV at most). Cells of twice the size moved 15 solution energies by 0.05 eV on average (1.4% of their size, and 0.19 eV at most). VASP in our DFT code's place moved 9 solution energies by 0.01 eV on average (0.3% of their size, and 0.03 eV at most).", "host": {"name": "Ta₂C", "structure": "anti-CdI₂ type", "space_group": "P-3m1 (164)", "r²SCAN lattice constants, Å": [3.11, 3.11, 4.942], "r²SCAN bulk modulus, GPa": 270, "supercell": "108 sites, at least 11.85 Å from their images", "formation energy, eV per atom": {"r²SCAN": -0.73, "PBEsol": -0.67, "RPBE": -0.66, "optB86b-vdW": -0.66}, "r²SCAN mean Bader charges, e": {"Ta": 1.0, "C": -2.01}, "r²SCAN chemical potentials, in eV from the pure elements'": {"Ta-rich": {"Ta": 0.0, "C": -2.19}, "C-rich": {"Ta": -1.1, "C": 0.0}}}, "sites": {"on the Ta site": {"solution energy, eV": {"against pure Ta": {"r²SCAN": 1.67, "PBEsol": 1.45, "RPBE": 1.44, "optB86b-vdW": 1.45}, "Ta-rich": {"r²SCAN": 1.67, "PBEsol": 1.45, "RPBE": 1.44, "optB86b-vdW": 1.45}, "C-rich": {"r²SCAN": 0.57, "PBEsol": 0.45, "RPBE": 0.45, "optB86b-vdW": 0.46}}, "agreement": "r²SCAN, PBEsol, RPBE and optB86b-vdW put its value against pure Ta from 1.44 to 1.67 eV, a spread of 14% of r²SCAN's value.", "in r²SCAN": {"guest's nearest atoms' distances, Å": {"C": [2.12, 2.12, 2.12]}, "guest's Bader charge, e": 0.76, "guest's Bader volume, Å³": 11.8, "guest's moment, μB": 2.13, "relaxation volume, Å³": -3.7, "guest's moment in the other methods, μB": {"PBEsol": 0.0, "RPBE": 1.18, "optB86b-vdW": 0.0}, "those distances in the perfect crystal, Å": {"C": [2.19, 2.19, 2.19]}, "guest's distance from the site, Å": 0.08, "largest move of a host atom, Å": 0.03, "strain energy of the fixed cell, eV": 0.01, "atoms around the guest (x y z from it, Å)": "C 1.54 -0.89 1.16; C -1.54 -0.89 1.16; C 0.00 1.78 1.16; Ta -1.54 0.89 2.41; Ta 0.00 -1.78 2.41; Ta 1.54 0.89 2.41; Ta 1.55 0.89 -2.50; Ta 0.00 -1.79 -2.50; Ta -1.55 0.89 -2.50; Ta 1.54 -2.67 -0.09; Ta -1.54 -2.67 -0.09; Ta 1.54 2.67 -0.09; Ta -1.54 2.67 -0.09; Ta -3.08 0.00 -0.09; Ta 3.08 0.00 -0.09"}}, "added, as an interstitial": {"solution energy, eV": {"r²SCAN": 5.45, "PBEsol": 4.86, "RPBE": 4.95, "optB86b-vdW": 4.83}, "agreement": "r²SCAN, PBEsol, RPBE and optB86b-vdW put it from 4.83 to 5.45 eV, a spread of 11% of r²SCAN's value.", "in r²SCAN": {"form": "The guest lies off the sites, 2.17 Å from the nearest.", "guest's nearest atoms' distances, Å": {"Ta": [2.35, 2.35, 2.35, 2.35, 2.35, 2.35], "C": [2.41, 2.41]}, "guest's Bader charge, e": -0.95, "guest's Bader volume, Å³": 13.8, "guest's moment, μB": 0.0, "relaxation volume, Å³": 15.6, "atoms around the guest (x y z from it, Å)": "Ta 1.69 0.97 1.31; Ta -1.69 0.98 1.31; Ta 0.00 -1.95 1.31; Ta -1.69 -0.98 -1.31; Ta 0.00 1.95 -1.31; Ta 1.69 -0.97 -1.31; C 0.00 0.00 2.41; C 0.00 0.00 -2.41", "strain energy of the fixed cell, eV": 0.14}}}, "compared": {"Ta-rich": {"lowest of these sites": {"r²SCAN": "Ta site", "PBEsol": "Ta site", "RPBE": "Ta site", "optB86b-vdW": "Ta site"}, "each route's highest saddle over the guest on its lowest site, eV": {"as an interstitial": {"r²SCAN": 6.7, "PBEsol": 6.37, "RPBE": 6.39, "optB86b-vdW": 6.27}, "by Ta vacancies": {"r²SCAN": 8.42, "PBEsol": 8.72, "RPBE": 7.93, "optB86b-vdW": 8.29}}, "lowest of these routes": {"r²SCAN": "as an interstitial", "PBEsol": "as an interstitial", "RPBE": "as an interstitial", "optB86b-vdW": "as an interstitial"}}, "C-rich": {"lowest of these sites": {"r²SCAN": "Ta site", "PBEsol": "Ta site", "RPBE": "Ta site", "optB86b-vdW": "Ta site"}, "each route's highest saddle over the guest on its lowest site, eV": {"as an interstitial": {"r²SCAN": 7.8, "PBEsol": 7.37, "RPBE": 7.38, "optB86b-vdW": 7.26}, "by Ta vacancies": {"r²SCAN": 7.32, "PBEsol": 7.72, "RPBE": 6.94, "optB86b-vdW": 7.3}}, "lowest of these routes": {"r²SCAN": "by Ta vacancies", "PBEsol": "as an interstitial", "RPBE": "by Ta vacancies", "optB86b-vdW": "as an interstitial"}}}, "run_times": ["r²SCAN relaxation of the perfect supercell, in our DFT code (108 atoms): 64 s on 16 vCPUs (AMD EPYC).", "r²SCAN single points at the full cutoff, on the fine mesh with a search for lower electronic states, and on the coarse mesh, in our DFT code (108 atoms): 461 s on 32 vCPUs (AMD EPYC).", "single points in PBEsol, RPBE, optB86b-vdW, in our DFT code (108 atoms): 169 s on 8 vCPUs (AMD EPYC).", "relaxations of a reference crystal or molecule in each functional, in our DFT code, 8 runs (1 to 8 atoms): 5 to 44 s each on 8 vCPUs (AMD EPYC).", "a search for single sites' forms with the learned potential PET-OMat-S 1.0, which only proposes structures (108 atoms): 69 s on 4 vCPUs (AMD EPYC).", "r²SCAN relaxations of one site, in our DFT code (108 atoms): 376 s on 8 vCPUs (AMD EPYC 9755).", "r²SCAN single points at the full cutoff, on the fine mesh with a search for lower electronic states, and on the coarse mesh, in our DFT code, 6 runs (108 to 109 atoms): 33 to 45 s each on one H100.", "single points in PBEsol, RPBE, optB86b-vdW, in our DFT code, 2 runs (108 to 109 atoms): 39 s each on one H100.", "a search for forms and paths with the learned potential PET-OMat-S 1.0, which only proposes structures, 2 runs (109 atoms): 1,127 to 1,418 s each on 8 vCPUs (AMD EPYC).", "a stretch of the search for the lowest path, which is many r²SCAN relaxations and elastic bands, in our DFT code (109 atoms): 425 s on one H100."]}